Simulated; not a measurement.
{"formula": "MnOCl", "space_group": "P2_1/m", "property": "relaxed structure and formation energy", "method": {"name": "r²SCAN+U+rVV10 (U = 1.7 eV on Mn)", "program": "dft", "known_error": "On oxides and halides with a U in our tests, it missed measured formation enthalpies by 0.03 eV per atom and volumes by 2% on average. Its competing phases and elements may have used any of our builds. Put on one zero, their energies agreed within 0.13 meV per atom in nine of ten, but about one magnetic run in fifty ended in another state."}, "notes": ["A learned potential took the relaxation's first steps, and DFT finished it. No distortion of lower symmetry was looked for, except any that an order of spins or orbitals brings, so the crystal may be unstable against one.", "The hull is built from a list of measured and predicted phases of these elements, in the same method. Most of those were relaxed by a learned potential and then loosely by DFT, which in a few left the potential's cell as it was.", "The energies of the metals with a U, and of O₂, F₂ and Cl₂, each have a shift that is fitted to measured formation enthalpies.", "The formation energy is relative to Mn's fitted energy, O₂'s fitted energy and Cl₂'s fitted energy.", "Its gap is called direct or indirect in the zone of the magnetic cell, which is twice as large as the crystal's primitive cell and folds its bands.", "In our tests on oxides, the gap in r²SCAN with a U missed measured ones by 0.5 eV on average, and was about as often too wide as too narrow.", "r²SCAN+U+rVV10 can choose the wrong magnetic order, or give one to a crystal that really has none."], "caution": "Some of these results are doubtful; see the notes after them.", "values": {"formation_energy_eV_per_atom": -1.681, "energy_above_hull_meV_per_atom": 61, "band_gap_eV": 0.84, "gap_is_direct": false, "least_direct_gap_eV": 0.95, "density_g_per_cm3": 3.55, "volume_Å3_per_atom": 16.6, "magnetic_order": "antiferromagnetic", "kind_of_order_is_decided_in_this_method": true, "net_moment_μB_per_formula_unit": 0.0, "dimensions_of_bonding": 2, "is_polar": false, "nearest_neighbours_Å": {"Mn–O": 1.92, "Mn–Cl": 2.26}, "neighbours": {"Mn": "4 O (2 at 1.92, 1 at 1.93 and 1 at 2.52 Å) and 2 Cl at 2.26 and 2.51 Å [MnO₄Cl₂ octahedron, uneven bonds, angles 80 to 101°]", "O": "4 Mn (2 at 1.92, 1 at 1.93 and 1 at 2.52 Å)", "Cl": "2 Mn at 2.26 and 2.51 Å (92° apart)"}, "shortest_distances_of_other_pairs_Å": {"Mn–Mn": 2.9}, "lowest_mixture_of_other_formulas": [{"formula": "MnCl2", "space_group": "R-3m", "share_of_atoms": 0.5, "formation_energy_eV_per_atom": -1.635, "structure_is_from": "the Materials Project"}, {"formula": "MnO2", "space_group": "P4_2/mnm", "share_of_atoms": 0.5, "formation_energy_eV_per_atom": -1.849, "structure_is_from": "the Materials Project"}], "energy_above_that_mixture_meV_per_atom": 61}, "structure": {"cell": {"a": 3.431, "b": 3.731, "c": 7.842, "beta": 97.02}, "sites": [["Mn", "2e", 0.2121, 0.25, 0.1187], ["O", "2e", 0.7736, 0.25, 0.9399], ["Cl", "2e", 0.7211, 0.25, 0.3317]], "relaxed_in": "r²SCAN+U+rVV10 (U = 1.7 eV on Mn)", "before_relaxation": {"source": "a calculated one from the Alexandria database", "space_group": "P2_1/m", "cell": {"a": 3.445, "b": 3.816, "c": 8.63, "beta": 95.03}, "sites": [["Mn", "2e", 0.2229, 0.25, 0.1091], ["O", "2e", 0.765, 0.25, 0.9497], ["Cl", "2e", 0.7191, 0.25, 0.3075]]}}, "notes_on_the_results": {"notes": ["Through its 4 O and 2 Cl, Mn shares edges with 6 Mn, and corners with 2 Mn (Mn–O–Mn 152°).", "The strongest bonds, judged by their lengths, form layers, and the shortest contact between those is Cl–Cl at 3.59 Å.", "An estimate puts this formula's other structure higher. It rests on a stored DFT result in the DFT code's r²SCAN+U, shifted by a fit to the scale of the DFT code's r²SCAN+U+rVV10. Only the shift depends on a structure that a learned potential relaxed.", "Occupations of the d shells' natural orbitals, out of 1 for each spin, with U = 1.7 eV on Mn: Mn, majority 1.00 × 2, 0.99, 0.98, 0.50 and minority 0.25, 0.14, 0.09, 0.07 × 2.", "The electrons with a U may settle in several states, and this is the lowest that a search found in this cell."]}, "run_times": {"relaxation_and_ground_state": ["The learned potential PET-OMat, first guess at the structure, which DFT may not use (6 atoms): 14 s on 4 vCPUs (AMD EPYC).", "r²SCAN+U+rVV10 single point, 20 runs (spin-polarised): from 5 s (6 atoms, 80 k-points) to 20 s (6 atoms, 192 k-points, light settings) on 4 vCPUs, summing to 3.8 min.", "r²SCAN+U+rVV10 single point, 4 runs (12 atoms, spin-polarised, light settings): from 3 s to 7 s (both of those: 84 k-points) on 16 vCPUs, summing to 19 s.", "r²SCAN+U+rVV10 single point (12 atoms, 32 k-points, spin-polarised, light settings): 3 s on one H100 GPU.", "r²SCAN+U+rVV10 search for the lowest filling of the orbitals, 2 runs (spin-polarised, light settings): 11 s (6 atoms, 30 k-points) and 14 s (12 atoms, 18 k-points) on 4 vCPUs (Intel Xeon).", "r²SCAN+U+rVV10 relaxation, 3 runs (spin-polarised): from 43 s (6 atoms, 432 k-points, 4 steps) to 81 s (6 atoms, 336 k-points, 10 steps) on 4 vCPUs (Intel Xeon), summing to 3.2 min.", "r²SCAN+U+rVV10 relaxation, 4 runs (spin-polarised): from 9 s (12 atoms, 200 k-points, 2 steps) to 18 s (12 atoms, 96 k-points, 9 steps) on 16 vCPUs (AMD EPYC), summing to 56 s.", "r²SCAN+U+rVV10 single point with band energies (12 atoms, 200 k-points, bands at 186 k-points, spin-polarised): 64 s on 4 vCPUs (Intel Xeon 6975P-C).", "r²SCAN+U+rVV10 single point with band energies (12 atoms, 200 k-points, bands at 43 k-points, spin-polarised): 12 s on 16 vCPUs (AMD EPYC).", "Together these used 58 vCPU-minutes and 3 s of an H100."]}}